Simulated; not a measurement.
{"formula": "LaSc2Cu2Ga2", "space_group": "R-3m", "property": "orbital make-up of the electronic states", "method": {"name": "r²SCAN, with Löwdin's projections of the states", "program": "our DFT code", "known_error": "In our tests on 61 crystals, our DFT code and VASP agreed within 0.05 eV on a centre and 1 point on a share nine times in ten, but another choice of orbitals often changes a share by 10 to 60% of itself, and typically moves a centre by 0.1 eV, or by 0.3 for an early metal's d and 0.7 for a metal's p."}, "notes": ["Our DFT code projects the states on free atoms' orbitals, made orthogonal by Löwdin's method, and our own script averages over energy, so counts and shares are approximate.", "A shell's centre is the mean energy of the middle 80% of its filled states, over all its element's atoms, and its marks are the means around their 10% and 90% points. Its count includes its share of the bonds, so a formally empty shell has one too.", "Energies are from the Fermi level, and states are counted down to −12 eV, or −17 for La 5d, Sc 3d, Ga 4s and Ga 4p. A shell may have gaps between its marks, so its centre is a mean and needn't be a level. Weight in a distant band can pull a mark far out, and the centre too.", "Densities of states are of both spins, and are converged to about 5%, except beside narrow peaks and in dips. Those at the Fermi level are averaged over about 0.1 eV, so beside a steep edge they take in its tail.", "The rest of the states lies in shells that aren't named, such as most elements' outer s, or in no orbital, as between the atoms. Most metals' empty p shells aren't projected on, so their neighbours' counts and shares take in part of that weight.", "The d shells of La and Sc are wide enough to take in part of the neighbours' states, so their weight in the filled states and at the Fermi level can be too high.", "The f shell of La is empty in the free atom, so its count is mixed in from other states, and its weight in the filled states and at the Fermi level depends much on the projection."], "structure": {"cell": {"a": 4.345, "c": 25.942}, "sites": [["La", "3a", 0, 0, 0], ["Sc", "6c", 0, 0, 0.1313], ["Cu", "6c", 0, 0, 0.4227], ["Ga", "6c", 0, 0, 0.2496]], "relaxed_in": "r²SCAN", "starting_structure": "a calculated one from the Alexandria database"}, "values": {"filled_shells": {"La 5d": {"electrons_per_atom": 2.0, "centre_eV": -2.04, "lower_mark_eV": -6.0, "upper_mark_eV": -0.4}, "La 4f": {"electrons_per_atom": 0.2, "centre_eV": -1.28, "lower_mark_eV": -4.0, "upper_mark_eV": -0.2}, "Sc 3d": {"electrons_per_atom": 1.9, "centre_eV": -1.65, "lower_mark_eV": -4.8, "upper_mark_eV": -0.3}, "Cu 3d": {"electrons_per_atom": 9.7, "centre_eV": -3.24, "lower_mark_eV": -3.7, "upper_mark_eV": -2.7}, "Ga 4s": {"electrons_per_atom": 1.2, "centre_eV": -6.58, "lower_mark_eV": -7.7, "upper_mark_eV": -2.9}, "Ga 4p": {"electrons_per_atom": 2.9, "centre_eV": -1.96, "lower_mark_eV": -4.2, "upper_mark_eV": -0.5}}, "states_at_the_fermi_level_per_eV_per_atom": 0.34, "mean_states_per_eV_per_atom_in_ranges_from_the_fermi_level": {"−1.5 to 0 eV": 0.69, "−0.3 to 0 eV": 0.4, "0 to 0.3 eV": 0.39, "0 to 1.5 eV": 0.75}, "shares_at_the_fermi_level_percent": {"Sc 3d": 42, "La 5d": 22, "Ga 4p": 18, "Cu 3d": 6, "La 4f": 2, "Ga 4s": 1, "the rest": 9}, "states_at_the_fermi_level_per_eV_per_atom_of_its_element": {"La 5d": 0.51, "La 4f": 0.057, "Sc 3d": 0.49, "Cu 3d": 0.075, "Ga 4s": 0.012, "Ga 4p": 0.21}}, "ground_state": {"method": "r²SCAN", "program": "our DFT code", "energy_above_hull_meV_per_atom": 46, "magnetic_order": "none"}, "notes_on_the_results": {"notes": ["Within 1.5 eV of the Fermi level the density of states, per eV and atom and averaged over about 0.1 eV, is highest (1.24) at +1.05 eV. Within 1.5 eV of the Fermi level it is lowest (0.34) at the Fermi level."]}, "run_times": {"this_property": ["Our DFT code, r²SCAN single point with density of states (7 atoms, 10×10×10 k-mesh, 18×18×18 k-mesh for the density of states): 31 s on 16 vCPUs (AMD EPYC)."]}}